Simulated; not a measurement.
{"formula": "UH4C8O6", "space_group": "P-1", "property": "electronic permittivity and Born charges", "method": {"name": "HSE06 perturbation theory, with the ions held, on the structure from r²SCAN+rVV10", "program": "dft", "known_error": "In our tests of HSE06 on 19 crystals without moments, the electronic permittivity was typically 2% from the measured one, and at worst 35% too low, but no tested crystal was molecular or hydrogen-bonded or had Pa or a heavier actinide."}, "notes": ["The indices and the reflectance, at normal incidence, hold well below the gap and above the vibrations, and the polarisability is by Clausius and Mossotti's relation. A single permittivity is a mean over directions, and the single index and the reflectance follow from the mean electronic permittivity. The principal indices are listed lowest first, and the birefringence is their spread.", "Tensors have x along a and y in the plane of a and b, and a Born tensor is that of the atom at its site's listed position, with a row for each direction of the field. An element's sites are numbered in the structure's order.", "The structure's stability wasn't tested in HSE06.", "The values leave out spin–orbit coupling.", "The remaining notes are on the crystal's structure and ground state.", "The gap in r²SCAN+rVV10 is typically 20 to 30% too narrow, by our tests.", "With spin–orbit coupling a gap in r²SCAN+rVV10 is usually too narrow, so it needn't be nearer the real one than the gap without."], "structure": {"cell": {"a": 5.04, "b": 5.535, "c": 8.326, "alpha": 90.61, "beta": 86.69, "gamma": 69.89}, "sites": [["U", "1a", 0, 0, 0], ["H", "2i", 0.2189, 0.2105, 0.4947], ["H", "2i", 0.285, 0.4395, 0.2493], ["C", "2i", 0.3413, 0.3374, 0.4958], ["C", "2i", 0.3772, 0.4661, 0.3594], ["C", "2i", 0.4235, 0.237, 0.7838], ["C", "2i", 0.4642, 0.371, 0.6366], ["O", "2i", 0.0092, 0.7335, 0.8762], ["O", "2i", 0.238, 0.1309, 0.789], ["O", "2i", 0.4226, 0.7674, 0.1]], "relaxed_in": "r²SCAN+rVV10", "starting_structure": "a measured one from the Crystallography Open Database"}, "values": {"electronic_permittivity": 3.13, "refractive_index": 1.77, "principal_refractive_indices": [1.527, 1.823, 1.931], "birefringence": 0.404, "reflectance_below_the_gap": 0.077, "electronic_polarisability_Å3_per_formula_unit": 21.6, "electronic_permittivity_tensor": [[3.16, 0.41, 0.07], [0.41, 2.77, -0.47], [0.07, -0.47, 3.46]], "born_charges_e": [{"site": "U", "mean": 5.57, "tensor": [[5.79, 0.32, -0.37], [0.31, 5.25, -0.21], [0.97, 0.07, 5.67]]}, {"site": "H1", "mean": 0.1, "tensor": [[0.05, -0.11, -0.02], [-0.12, 0.12, 0.02], [-0.01, 0, 0.14]]}, {"site": "H2", "mean": 0.18, "tensor": [[0.21, 0, 0], [0.04, 0.2, 0.02], [0.03, 0.04, 0.12]]}, {"site": "C1", "mean": -0.05, "tensor": [[-0.01, 0.19, -0.29], [0.01, -0.01, -0.19], [0.16, 0.04, -0.13]]}, {"site": "C2", "mean": -0.11, "tensor": [[-0.2, -0.16, 0.22], [0.01, -0.16, 0.12], [-0.16, -0.1, 0.04]]}, {"site": "C3", "mean": 2.63, "tensor": [[3.35, 1.12, 0.83], [0.7, 1.47, -1.24], [-0.01, -1.09, 3.07]]}, {"site": "C4", "mean": -0.38, "tensor": [[-0.06, -0.09, 0.22], [-0.03, -0.31, 0.51], [0.26, 0.57, -0.76]]}, {"site": "O1", "mean": -1.32, "tensor": [[-0.86, -0.4, -0.29], [-0.41, -1.7, -0.78], [-0.39, -1.01, -1.4]]}, {"site": "O2", "mean": -1.9, "tensor": [[-2.89, -1.24, 0.92], [-0.93, -1.2, 0.77], [0.85, 0.71, -1.62]]}, {"site": "O3", "mean": -1.94, "tensor": [[-2.48, 0.54, -1.4], [0.57, -1.02, 0.88], [-1.21, 0.81, -2.3]]}]}, "ground_state": {"method": "r²SCAN+rVV10", "program": "dft", "energy_above_hull_meV_per_atom": 165, "magnetic_order": "none"}, "notes_on_the_results": {"notes": ["Light that passes straight through the layers has indices of 1.746 and 1.931, which differ by 0.185."]}, "run_times": {"this_property": ["HSE06 single point (19 atoms, 24 k-points): 67 s on 16 vCPUs (AMD EPYC).", "HSE06 DFPT permittivity and Born charges with their ground state (19 atoms, 24 k-points): 5.9 min on 16 vCPUs (AMD EPYC).", "Together these used 1.9 vCPU-hours."]}}